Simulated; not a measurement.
{"material": "amorphous Tb₀.₈B₀.₂O₁.₅ on 4H-SiC", "family": "amorphous insulators on GaN and silicon carbide", "design": {"channel": "4H-SiC", "host": "Tb", "guest": "B", "share": 0.2, "nitrogen": 0}, "what": "one periodic stack of amorphous Tb₀.₈B₀.₂O₁.₅ and 4H-SiC(0001), with two interfaces", "formula": "Tb32B8C120H24O72Si120", "method": "Quenched from the melt with the learned potential PET-MAD, and partly relaxed in r²SCAN (our DFT code) with the channel's inner planes held. The barriers use this stack's line-up, HSE06 edges for the channel, and dielectric-dependent PBE0 edges for the vibrating glass. The channel is two mirrored halves, whose backs are capped with hydrogen and face each other across a gap.", "check_against_measurements": {"summary": "Barriers for holes were compared with 18 photoemission values from three groups, mostly of simple oxides on GaN. A change of insulator within one group's values was 0.63 eV off, against 1.03 eV for predicting no change, but among the metal oxides alone it was hardly better than predicting no change. Barriers for electrons failed the same check (1.6 eV off, no better than no change), and oxynitrides, the interface's own dipole and the other properties are unchecked.", "properties": {"barrier for holes": {"bar": "missed, with an error in a change of 0.63 eV, where 0.5 was allowed and predicting no change gives 1.03", "least_change_taken_as_resolved": "0.65 eV"}}, "failed": {"barrier for electrons": "an error in a change of 1.63 eV, against a bar of 0.50 and 1.60 for predicting no change"}}, "known_limit": "Against 12 measured cases on GaN and SiC, ten of this method's conduction edges were within about 0.8 eV, as often high as low. MgO's was about 3 eV too low, and that of an oxide of Al and Ti 1.5 eV too high. So a change in the barrier for electrons between insulators was no better than predicting none. Where our DFT code holds a lanthanide's 4f shell in the core, it uses pslibrary's PAW files with an added f projector. That projector was set by agreement with VASP, so a repeat in VASP isn't wholly independent.", "caveats": ["The learned potential treated Tb as Y. DFT has Tb with its 4f shell in the core, so the edges leave out any 4f levels.", "By our own rule, a cell is partly crystallised if its cations' strongest Bragg peak is over half a perfect crystal's. Glassy ones have 0.15 to 0.4 of it, and some lie between.", "The hybrid's gaps of these glasses can miss those of real films by about 2 eV either way. Silica's is 9.9 eV against a measured 8.9 (Afanas'ev and Stesmans, 2000), and MgO's barriers on GaN are 2.3 eV for holes and 0.1 for electrons, against a measured 1.2 and 2.8 (Supardan and colleagues, 2019)."], "quench_ps": 13.8, "partly_crystallised": false, "strongest_bragg_peak_of_the_cations": 0.281, "barriers_ev": {"electrons": 0.054, "holes": 2.702}, "r2scan_gap_at_one_k_point_ev": 2.547, "largest_force_left_ev_angstrom": 0.179, "structure_from_learned_potential": {"lattice_angstrom": [[9.228, 5.328, 0.0], [-9.228, 5.328, 0.0], [0.0, 0.0, 45.005]], "sites_fractional": [["Si", 0.001, 0.5033, 0.6111], ["Si", 0.1652, 0.8354, 0.6088], ["Si", 0.0094, 0.0063, 0.6061], ["Si", 0.1681, 0.3318, 0.6075], ["Si", 0.3353, 0.673, 0.6111], ["Si", 0.3329, 0.1688, 0.606], ["Si", 0.4986, 0.5014, 0.6107], ["Si", 0.6647, 0.8303, 0.6082], ["Si", 0.5028, 0.0027, 0.6092], ["Si", 0.6658, 0.336, 0.6119], ["Si", 0.8341, 0.6749, 0.6094], ["Si", 0.8358, 0.1675, 0.6105], ["C", 0.1672, 0.6681, 0.596], ["C", 0.335, 0.0015, 0.5948], ["C", 0.1697, 0.1705, 0.5918], ["C", 0.3333, 0.5037, 0.5963], ["C", 0.5006, 0.8354, 0.5949], ["C", 0.502, 0.3364, 0.5956], ["C", 0.6643, 0.665, 0.5947], ["C", 0.8355, 0.0009, 0.5958], ["C", 0.6702, 0.1709, 0.5965], ["C", 0.8333, 0.503, 0.597], ["C", 0.0012, 0.8365, 0.594], ["C", 0.0007, 0.3352, 0.5961], ["Si", 0.1667, 0.6665, 0.5536], ["Si", 0.3337, 0.9998, 0.5529], ["Si", 0.1671, 0.1673, 0.5513], ["Si", 0.3336, 0.5012, 0.5536], ["Si", 0.4996, 0.8333, 0.5531], ["Si", 0.5012, 0.3346, 0.5533], ["Si", 0.6659, 0.6658, 0.5531], ["Si", 0.8333, 0.0002, 0.5532], ["Si", 0.6675, 0.1679, 0.5538], ["Si", 0.8331, 0.5002, 0.5541], ["Si", 0.0, 0.8334, 0.5526], ["Si", 0.9997, 0.3338, 0.5535], ["C", 0.1667, 0.5, 0.5391], ["C", 0.3333, 0.8333, 0.5391], ["C", 0.1667, 1.0, 0.5391], ["C", 0.3333, 0.3333, 0.5391], ["C", 0.5, 0.6667, 0.5391], ["C", 0.5, 0.1667, 0.5391], ["C", 0.6667, 0.5, 0.5391], ["C", 0.8333, 0.8333, 0.5391], ["C", 0.6667, 1.0, 0.5391], ["C", 0.8333, 0.3333, 0.5391], ["C", 0.0, 0.6667, 0.5391], ["C", 0.0, 0.1667, 0.5391], ["Si", 0.1667, 0.5, 0.497], ["Si", 0.3333, 0.8333, 0.497], ["Si", 0.1667, 1.0, 0.497], ["Si", 0.3333, 0.3333, 0.497], ["Si", 0.5, 0.6667, 0.497], ["Si", 0.5, 0.1667, 0.497], ["Si", 0.6667, 0.5, 0.497], ["Si", 0.8333, 0.8333, 0.497], ["Si", 0.6667, 1.0, 0.497], ["Si", 0.8333, 0.3333, 0.497], ["Si", 0.0, 0.6667, 0.497], ["Si", 0.0, 0.1667, 0.497], ["C", 0.1667, 0.6667, 0.483], ["C", 0.3333, 0.0, 0.483], ["C", 0.1667, 0.1667, 0.483], ["C", 0.3333, 0.5, 0.483], ["C", 0.5, 0.8333, 0.483], ["C", 0.5, 0.3333, 0.483], ["C", 0.6667, 0.6667, 0.483], ["C", 0.8333, 0.0, 0.483], ["C", 0.6667, 0.1667, 0.483], ["C", 0.8333, 0.5, 0.483], ["C", 0.0, 0.8333, 0.483], ["C", 0.0, 0.3333, 0.483], ["Si", 0.1667, 0.6667, 0.4411], ["Si", 0.3333, 0.0, 0.4411], ["Si", 0.1667, 0.1667, 0.4411], ["Si", 0.3333, 0.5, 0.4411], ["Si", 0.5, 0.8333, 0.4411], ["Si", 0.5, 0.3333, 0.4411], ["Si", 0.6667, 0.6667, 0.4411], ["Si", 0.8333, 0.0, 0.4411], ["Si", 0.6667, 0.1667, 0.4411], ["Si", 0.8333, 0.5, 0.4411], ["Si", 0.0, 0.8333, 0.4411], ["Si", 0.0, 0.3333, 0.4411], ["C", 1.0, 0.5, 0.4272], ["C", 0.1667, 0.8333, 0.4272], ["C", 0.0, 0.0, 0.4272], ["C", 0.1667, 0.3333, 0.4272], ["C", 0.3333, 0.6667, 0.4272], ["C", 0.3333, 0.1667, 0.4272], ["C", 0.5, 0.5, 0.4272], ["C", 0.6667, 0.8333, 0.4272], ["C", 0.5, 1.0, 0.4272], ["C", 0.6667, 0.3333, 0.4272], ["C", 0.8333, 0.6667, 0.4272], ["C", 0.8333, 0.1667, 0.4272], ["Si", 1.0, 0.5, 0.3851], ["Si", 0.1667, 0.8333, 0.3851], ["Si", 0.0, 0.0, 0.3851], ["Si", 0.1667, 0.3333, 0.3851], ["Si", 0.3333, 0.6667, 0.3851], ["Si", 0.3333, 0.1667, 0.3851], ["Si", 0.5, 0.5, 0.3851], ["Si", 0.6667, 0.8333, 0.3851], ["Si", 0.5, 1.0, 0.3851], ["Si", 0.6667, 0.3333, 0.3851], ["Si", 0.8333, 0.6667, 0.3851], ["Si", 0.8333, 0.1667, 0.3851], ["C", 0.1667, 0.6667, 0.3711], ["C", 0.3333, 0.0, 0.3711], ["C", 0.1667, 0.1667, 0.3711], ["C", 0.3333, 0.5, 0.3711], ["C", 0.5, 0.8333, 0.3711], ["C", 0.5, 0.3333, 0.3711], ["C", 0.6667, 0.6667, 0.3711], ["C", 0.8333, 0.0, 0.3711], ["C", 0.6667, 0.1667, 0.3711], ["C", 0.8333, 0.5, 0.3711], ["C", 0.0, 0.8333, 0.3711], ["C", 0.0, 0.3333, 0.3711], ["H", 0.1667, 0.6667, 0.3473], ["H", 0.3333, 0.0, 0.3473], ["H", 0.1667, 0.1667, 0.3473], ["H", 0.3333, 0.5, 0.3473], ["H", 0.5, 0.8333, 0.3473], ["H", 0.5, 0.3333, 0.3473], ["H", 0.6667, 0.6667, 0.3473], ["H", 0.8333, 0.0, 0.3473], ["H", 0.6667, 0.1667, 0.3473], ["H", 0.8333, 0.5, 0.3473], ["H", 0.0, 0.8333, 0.3473], ["H", 0.0, 0.3333, 0.3473], ["Si", 0.0007, 0.5091, 0.9997], ["Si", 0.1664, 0.8377, 0.9991], ["Si", 0.0034, 0.0046, 0.9984], ["Si", 0.1647, 0.3416, 0.9993], ["Si", 0.335, 0.6757, 0.999], ["Si", 0.3354, 0.1706, 0.0008], ["Si", 0.5007, 0.4996, 0.0004], ["Si", 0.6643, 0.8327, 0.9992], ["Si", 0.5029, 0.0063, 0.9991], ["Si", 0.6764, 0.337, 0.0019], ["Si", 0.8305, 0.6718, 0.0008], ["Si", 0.8326, 0.1605, 0.9995], ["C", 0.168, 0.6717, 0.0135], ["C", 0.3335, 0.0023, 0.0136], ["C", 0.1676, 0.1729, 0.0133], ["C", 0.3344, 0.5056, 0.013], ["C", 0.5015, 0.8384, 0.0136], ["C", 0.5045, 0.335, 0.0142], ["C", 0.6633, 0.6676, 0.0145], ["C", 0.8342, 0.9974, 0.0135], ["C", 0.6702, 0.1673, 0.0143], ["C", 0.8363, 0.5073, 0.0149], ["C", 0.0014, 0.838, 0.0135], ["C", 0.9961, 0.3362, 0.013], ["Si", 0.167, 0.6676, 0.0556], ["Si", 0.3331, 0.9999, 0.0556], ["Si", 0.1664, 0.1675, 0.0555], ["Si", 0.3335, 0.5012, 0.0554], ["Si", 0.5003, 0.8342, 0.0555], ["Si", 0.5008, 0.3336, 0.0561], ["Si", 0.6658, 0.6669, 0.0561], ["Si", 0.8335, 0.9993, 0.0556], ["Si", 0.6673, 0.1662, 0.056], ["Si", 0.8341, 0.5014, 0.0563], ["Si", 0.0006, 0.8346, 0.0556], ["Si", 0.999, 0.3338, 0.0554], ["C", 0.1667, 0.5, 0.0698], ["C", 0.3333, 0.8333, 0.0698], ["C", 0.1667, 1.0, 0.0698], ["C", 0.3333, 0.3333, 0.0698], ["C", 0.5, 0.6667, 0.0698], ["C", 0.5, 0.1667, 0.0698], ["C", 0.6667, 0.5, 0.0698], ["C", 0.8333, 0.8333, 0.0698], ["C", 0.6667, 1.0, 0.0698], ["C", 0.8333, 0.3333, 0.0698], ["C", 0.0, 0.6667, 0.0698], ["C", 0.0, 0.1667, 0.0698], ["Si", 0.1667, 0.5, 0.1119], ["Si", 0.3333, 0.8333, 0.1119], ["Si", 0.1667, 1.0, 0.1119], ["Si", 0.3333, 0.3333, 0.1119], ["Si", 0.5, 0.6667, 0.1119], ["Si", 0.5, 0.1667, 0.1119], ["Si", 0.6667, 0.5, 0.1119], ["Si", 0.8333, 0.8333, 0.1119], ["Si", 0.6667, 1.0, 0.1119], ["Si", 0.8333, 0.3333, 0.1119], ["Si", 0.0, 0.6667, 0.1119], ["Si", 0.0, 0.1667, 0.1119], ["C", 0.1667, 0.6667, 0.1259], ["C", 0.3333, 0.0, 0.1259], ["C", 0.1667, 0.1667, 0.1259], ["C", 0.3333, 0.5, 0.1259], ["C", 0.5, 0.8333, 0.1259], ["C", 0.5, 0.3333, 0.1259], ["C", 0.6667, 0.6667, 0.1259], ["C", 0.8333, 0.0, 0.1259], ["C", 0.6667, 0.1667, 0.1259], ["C", 0.8333, 0.5, 0.1259], ["C", 0.0, 0.8333, 0.1259], ["C", 0.0, 0.3333, 0.1259], ["Si", 0.1667, 0.6667, 0.1679], ["Si", 0.3333, 0.0, 0.1679], ["Si", 0.1667, 0.1667, 0.1679], ["Si", 0.3333, 0.5, 0.1679], ["Si", 0.5, 0.8333, 0.1679], ["Si", 0.5, 0.3333, 0.1679], ["Si", 0.6667, 0.6667, 0.1679], ["Si", 0.8333, 0.0, 0.1679], ["Si", 0.6667, 0.1667, 0.1679], ["Si", 0.8333, 0.5, 0.1679], ["Si", 0.0, 0.8333, 0.1679], ["Si", 0.0, 0.3333, 0.1679], ["C", 1.0, 0.5, 0.1817], ["C", 0.1667, 0.8333, 0.1817], ["C", 0.0, 0.0, 0.1817], ["C", 0.1667, 0.3333, 0.1817], ["C", 0.3333, 0.6667, 0.1817], ["C", 0.3333, 0.1667, 0.1817], ["C", 0.5, 0.5, 0.1817], ["C", 0.6667, 0.8333, 0.1817], ["C", 0.5, 1.0, 0.1817], ["C", 0.6667, 0.3333, 0.1817], ["C", 0.8333, 0.6667, 0.1817], ["C", 0.8333, 0.1667, 0.1817], ["Si", 1.0, 0.5, 0.2238], ["Si", 0.1667, 0.8333, 0.2238], ["Si", 0.0, 0.0, 0.2238], ["Si", 0.1667, 0.3333, 0.2238], ["Si", 0.3333, 0.6667, 0.2238], ["Si", 0.3333, 0.1667, 0.2238], ["Si", 0.5, 0.5, 0.2238], ["Si", 0.6667, 0.8333, 0.2238], ["Si", 0.5, 1.0, 0.2238], ["Si", 0.6667, 0.3333, 0.2238], ["Si", 0.8333, 0.6667, 0.2238], ["Si", 0.8333, 0.1667, 0.2238], ["C", 0.1667, 0.6667, 0.2378], ["C", 0.3333, 0.0, 0.2378], ["C", 0.1667, 0.1667, 0.2378], ["C", 0.3333, 0.5, 0.2378], ["C", 0.5, 0.8333, 0.2378], ["C", 0.5, 0.3333, 0.2378], ["C", 0.6667, 0.6667, 0.2378], ["C", 0.8333, 0.0, 0.2378], ["C", 0.6667, 0.1667, 0.2378], ["C", 0.8333, 0.5, 0.2378], ["C", 0.0, 0.8333, 0.2378], ["C", 0.0, 0.3333, 0.2378], ["H", 0.1667, 0.6667, 0.2616], ["H", 0.3333, 0.0, 0.2616], ["H", 0.1667, 0.1667, 0.2616], ["H", 0.3333, 0.5, 0.2616], ["H", 0.5, 0.8333, 0.2616], ["H", 0.5, 0.3333, 0.2616], ["H", 0.6667, 0.6667, 0.2616], ["H", 0.8333, 0.0, 0.2616], ["H", 0.6667, 0.1667, 0.2616], ["H", 0.8333, 0.5, 0.2616], ["H", 0.0, 0.8333, 0.2616], ["H", 0.0, 0.3333, 0.2616], ["O", 0.3403, 0.6955, 0.9625], ["O", 0.2788, 0.4952, 0.6988], ["O", 0.8422, 0.1608, 0.6476], ["Tb", 0.8272, 0.9462, 0.9283], ["O", 0.8875, 0.2746, 0.7918], ["O", 0.3542, 0.4303, 0.907], ["O", 0.7005, 0.3401, 0.9658], ["Tb", 0.3182, 0.8687, 0.6747], ["O", 0.0973, 0.7947, 0.7997], ["O", 0.6871, 0.4854, 0.9037], ["O", 0.9125, 0.8148, 0.9021], ["O", 0.1683, 0.0267, 0.8378], ["Tb", 0.4849, 0.7049, 0.7898], ["O", 0.7588, 0.0797, 0.892], ["O", 0.1618, 0.8351, 0.962], ["O", 0.4491, 0.0968, 0.6967], ["O", 0.8402, 0.6983, 0.645], ["O", 0.3472, 0.6916, 0.6477], ["O", 0.4884, 0.4986, 0.6471], ["Tb", 0.6618, 0.2086, 0.8063], ["O", 0.0118, 0.0154, 0.9615], ["Tb", 0.5614, 0.2846, 0.8699], ["Tb", 0.5423, 0.8576, 0.8643], ["O", 0.5047, 0.0038, 0.6454], ["O", 0.9542, 0.1158, 0.7679], ["Tb", 0.3234, 0.9465, 0.8161], ["B", 0.9857, 0.8389, 0.7208], ["O", 0.0818, 0.5436, 0.8319], ["O", 0.6774, 0.2394, 0.9097], ["B", 0.7438, 0.7715, 0.8182], ["Tb", 0.5747, 0.4963, 0.7484], ["O", 0.2285, 0.1554, 0.7798], ["Tb", 0.1763, 0.6041, 0.8789], ["O", 0.6236, 0.7415, 0.8351], ["Tb", 0.5039, 0.6721, 0.6796], ["O", 0.8236, 0.6802, 0.965], ["Tb", 0.668, 0.1343, 0.6826], ["O", 0.2438, 0.6295, 0.7889], ["Tb", 0.3485, 0.8825, 0.9314], ["O", 0.9168, 0.5622, 0.7652], ["O", 0.6356, 0.5201, 0.7006], ["Tb", 0.7408, 0.9514, 0.7393], ["Tb", 0.144, 0.7335, 0.753], ["O", 0.5035, 0.0158, 0.9632], ["Tb", 0.4635, 0.1311, 0.7445], ["O", 0.6432, 0.9139, 0.6949], ["Tb", 0.0357, 0.3512, 0.6787], ["O", 0.0961, 0.4968, 0.7279], ["O", 0.3079, 0.1732, 0.6421], ["Tb", 0.1486, 0.1742, 0.7334], ["O", 0.7677, 0.8368, 0.7914], ["O", 0.8327, 0.1406, 0.9628], ["O", 0.7489, 0.3808, 0.8393], ["B", 0.2294, 0.5731, 0.7142], ["O", 0.163, 0.2978, 0.6438], ["O", 0.5102, 0.0229, 0.8881], ["O", 0.9962, 0.5238, 0.9629], ["Tb", 0.4536, 0.3118, 0.6802], ["Tb", 0.9098, 0.5766, 0.8116], ["B", 0.3526, 0.4152, 0.8767], ["O", 0.5651, 0.7117, 0.7461], ["O", 0.8702, 0.8548, 0.7129], ["Tb", 0.8785, 0.3258, 0.9378], ["O", 0.3579, 0.9353, 0.7697], ["O", 0.6546, 0.3343, 0.6489], ["O", 0.3425, 0.1556, 0.9038], ["O", 0.299, 0.7229, 0.7136], ["Tb", 0.9682, 0.6879, 0.9338], ["O", 0.9346, 0.1495, 0.7064], ["Tb", 0.7185, 0.6575, 0.8757], ["O", 0.9874, 0.154, 0.8202], ["Tb", 0.8528, 0.9586, 0.6718], ["O", 0.341, 0.1799, 0.9645], ["O", 0.8388, 0.7312, 0.8303], ["O", 0.0444, 0.0354, 0.6427], ["Tb", 0.1954, 0.2152, 0.9358], ["B", 0.1758, 0.1668, 0.6545], ["Tb", 0.8408, 0.555, 0.6779], ["O", 0.4724, 0.4321, 0.861], ["O", 0.642, 0.7769, 0.8999], ["B", 0.2123, 0.6291, 0.818], ["O", 0.832, 0.3564, 0.6975], ["B", 0.9441, 0.184, 0.7934], ["O", 0.5594, 0.9862, 0.823], ["Tb", 0.1348, 0.9783, 0.8832], ["O", 0.1613, 0.8381, 0.6445], ["O", 0.637, 0.3293, 0.7676], ["Tb", 0.5383, 0.3293, 0.9375], ["Tb", 0.0297, 0.9657, 0.7964], ["O", 0.6702, 0.1171, 0.7405], ["O", 0.4576, 0.493, 0.7913], ["O", 0.3779, 0.7291, 0.9011], ["Tb", 0.4747, 0.6428, 0.9343], ["O", 0.9982, 0.4982, 0.6477], ["O", 0.3229, 0.7277, 0.8374], ["Tb", 0.8608, 0.3521, 0.7451], ["O", 0.0356, 0.1137, 0.8993], ["O", 0.0159, 0.7384, 0.7088], ["B", 0.6496, 0.1113, 0.8977], ["O", 0.2317, 0.3832, 0.8594], ["O", 0.4578, 0.1884, 0.8262], ["Tb", 0.3271, 0.2944, 0.8169], ["O", 0.396, 0.2977, 0.7297], ["O", 0.0788, 0.9293, 0.7431], ["O", 0.6573, 0.8228, 0.9626], ["O", 0.1511, 0.7811, 0.898], ["O", 0.1915, 0.1735, 0.6854], ["O", 0.0071, 0.404, 0.8968], ["Tb", 0.9898, 0.2344, 0.8671], ["O", 0.156, 0.3522, 0.9632], ["O", 0.4999, 0.4884, 0.9637], ["O", 0.6622, 0.8193, 0.6442]]}, "structure_after_r2scan": {"lattice_angstrom": [[9.228, 5.328, 0.0], [-9.228, 5.328, 0.0], [0.0, 0.0, 45.005]], "sites_fractional": [["Si", 0.9996, 0.4998, 0.6111], ["Si", 0.164, 0.8321, 0.6089], ["Si", 0.0072, 0.0026, 0.6052], ["Si", 0.1673, 0.3289, 0.6071], ["Si", 0.3344, 0.6692, 0.6108], ["Si", 0.3311, 0.1654, 0.6056], ["Si", 0.4978, 0.4978, 0.61], ["Si", 0.6636, 0.8279, 0.608], ["Si", 0.5, 0.9986, 0.6087], ["Si", 0.6635, 0.3318, 0.6116], ["Si", 0.8331, 0.6726, 0.6096], ["Si", 0.8348, 0.1636, 0.61], ["C", 0.166, 0.6651, 0.5961], ["C", 0.3333, 0.9987, 0.5947], ["C", 0.1685, 0.1678, 0.5915], ["C", 0.3324, 0.5006, 0.5961], ["C", 0.4995, 0.8326, 0.5948], ["C", 0.5005, 0.3328, 0.5953], ["C", 0.6638, 0.6629, 0.5946], ["C", 0.834, 0.9978, 0.5954], ["C", 0.6687, 0.1674, 0.5966], ["C", 0.8321, 0.5005, 0.5973], ["C", 0.0003, 0.8332, 0.5939], ["C", 0.9997, 0.3324, 0.5961], ["Si", 0.1665, 0.666, 0.5537], ["Si", 0.3332, 0.9993, 0.5528], ["Si", 0.167, 0.167, 0.5511], ["Si", 0.3333, 0.5007, 0.5535], ["Si", 0.4994, 0.8327, 0.5531], ["Si", 0.5009, 0.3339, 0.5532], ["Si", 0.6658, 0.6653, 0.553], ["Si", 0.833, 0.9995, 0.553], ["Si", 0.6673, 0.1672, 0.5537], ["Si", 0.8328, 0.4999, 0.5542], ["Si", 0.9999, 0.8327, 0.5525], ["Si", 0.9997, 0.3334, 0.5535], ["C", 0.1667, 0.5, 0.5391], ["C", 0.3333, 0.8333, 0.5391], ["C", 0.1667, 1.0, 0.5391], ["C", 0.3333, 0.3333, 0.5391], ["C", 0.5, 0.6667, 0.5391], ["C", 0.5, 0.1667, 0.5391], ["C", 0.6667, 0.5, 0.5391], ["C", 0.8333, 0.8333, 0.5391], ["C", 0.6667, 1.0, 0.5391], ["C", 0.8333, 0.3333, 0.5391], ["C", 0.0, 0.6667, 0.5391], ["C", 0.0, 0.1667, 0.5391], ["Si", 0.1667, 0.5, 0.497], ["Si", 0.3333, 0.8333, 0.497], ["Si", 0.1667, 1.0, 0.497], ["Si", 0.3333, 0.3333, 0.497], ["Si", 0.5, 0.6667, 0.497], ["Si", 0.5, 0.1667, 0.497], ["Si", 0.6667, 0.5, 0.497], ["Si", 0.8333, 0.8333, 0.497], ["Si", 0.6667, 1.0, 0.497], ["Si", 0.8333, 0.3333, 0.497], ["Si", 0.0, 0.6667, 0.497], ["Si", 0.0, 0.1667, 0.497], ["C", 0.1667, 0.6667, 0.483], ["C", 0.3333, 0.0, 0.483], ["C", 0.1667, 0.1667, 0.483], ["C", 0.3333, 0.5, 0.483], ["C", 0.5, 0.8333, 0.483], ["C", 0.5, 0.3333, 0.483], ["C", 0.6667, 0.6667, 0.483], ["C", 0.8333, 0.0, 0.483], ["C", 0.6667, 0.1667, 0.483], ["C", 0.8333, 0.5, 0.483], ["C", 0.0, 0.8333, 0.483], ["C", 0.0, 0.3333, 0.483], ["Si", 0.1667, 0.6667, 0.4411], ["Si", 0.3333, 0.0, 0.4411], ["Si", 0.1667, 0.1667, 0.4411], ["Si", 0.3333, 0.5, 0.4411], ["Si", 0.5, 0.8333, 0.4411], ["Si", 0.5, 0.3333, 0.4411], ["Si", 0.6667, 0.6667, 0.4411], ["Si", 0.8333, 0.0, 0.4411], ["Si", 0.6667, 0.1667, 0.4411], ["Si", 0.8333, 0.5, 0.4411], ["Si", 0.0, 0.8333, 0.4411], ["Si", 0.0, 0.3333, 0.4411], ["C", 1.0, 0.5, 0.4272], ["C", 0.1667, 0.8333, 0.4272], ["C", 0.0, 0.0, 0.4272], ["C", 0.1667, 0.3333, 0.4272], ["C", 0.3333, 0.6667, 0.4272], ["C", 0.3333, 0.1667, 0.4272], ["C", 0.5, 0.5, 0.4272], ["C", 0.6667, 0.8333, 0.4272], ["C", 0.5, 1.0, 0.4272], ["C", 0.6667, 0.3333, 0.4272], ["C", 0.8333, 0.6667, 0.4272], ["C", 0.8333, 0.1667, 0.4272], ["Si", 1.0, 0.5, 0.3851], ["Si", 0.1667, 0.8333, 0.3851], ["Si", 0.0, 0.0, 0.3851], ["Si", 0.1667, 0.3333, 0.3851], ["Si", 0.3333, 0.6667, 0.3851], ["Si", 0.3333, 0.1667, 0.3851], ["Si", 0.5, 0.5, 0.3851], ["Si", 0.6667, 0.8333, 0.3851], ["Si", 0.5, 1.0, 0.3851], ["Si", 0.6667, 0.3333, 0.3851], ["Si", 0.8333, 0.6667, 0.3851], ["Si", 0.8333, 0.1667, 0.3851], ["C", 0.1667, 0.6667, 0.3711], ["C", 0.3333, 0.0, 0.3711], ["C", 0.1667, 0.1667, 0.3711], ["C", 0.3333, 0.5, 0.3711], ["C", 0.5, 0.8333, 0.3711], ["C", 0.5, 0.3333, 0.3711], ["C", 0.6667, 0.6667, 0.3711], ["C", 0.8333, 0.0, 0.3711], ["C", 0.6667, 0.1667, 0.3711], ["C", 0.8333, 0.5, 0.3711], ["C", 0.0, 0.8333, 0.3711], ["C", 0.0, 0.3333, 0.3711], ["H", 0.1667, 0.6667, 0.3473], ["H", 0.3333, 0.0, 0.3473], ["H", 0.1667, 0.1667, 0.3473], ["H", 0.3333, 0.5, 0.3473], ["H", 0.5, 0.8333, 0.3473], ["H", 0.5, 0.3333, 0.3473], ["H", 0.6667, 0.6667, 0.3473], ["H", 0.8333, 0.0, 0.3473], ["H", 0.6667, 0.1667, 0.3473], ["H", 0.8333, 0.5, 0.3473], ["H", 0.0, 0.8333, 0.3473], ["H", 0.0, 0.3333, 0.3473], ["Si", 0.9982, 0.5028, 0.9998], ["Si", 0.1636, 0.8336, 0.9994], ["Si", 0.0005, 0.0007, 0.9994], ["Si", 0.1675, 0.3403, 0.9991], ["Si", 0.3318, 0.6738, 0.9997], ["Si", 0.3342, 0.1676, 0.0014], ["Si", 0.5024, 0.4955, 0.0005], ["Si", 0.6599, 0.8288, 0.9999], ["Si", 0.5011, 0.0038, 0.9994], ["Si", 0.672, 0.3336, 0.0016], ["Si", 0.8296, 0.6719, 0.0007], ["Si", 0.8323, 0.1591, 0.9994], ["C", 0.1642, 0.6675, 0.0137], ["C", 0.3315, 0.9991, 0.0137], ["C", 0.1663, 0.1703, 0.0133], ["C", 0.336, 0.5046, 0.0127], ["C", 0.499, 0.8365, 0.014], ["C", 0.5025, 0.3314, 0.0148], ["C", 0.6625, 0.6653, 0.0146], ["C", 0.8314, 0.9948, 0.0135], ["C", 0.6694, 0.1658, 0.0141], ["C", 0.8339, 0.5048, 0.0141], ["C", 0.0002, 0.8358, 0.0139], ["C", 0.9974, 0.3334, 0.0128], ["Si", 0.1661, 0.6668, 0.0558], ["Si", 0.3327, 0.9993, 0.0557], ["Si", 0.1662, 0.1672, 0.0556], ["Si", 0.3341, 0.5012, 0.0554], ["Si", 0.4999, 0.8339, 0.0558], ["Si", 0.5006, 0.3331, 0.0563], ["Si", 0.6657, 0.6664, 0.0561], ["Si", 0.8327, 0.9987, 0.0557], ["Si", 0.6672, 0.166, 0.0559], ["Si", 0.8336, 0.5011, 0.056], ["Si", 0.0003, 0.834, 0.0558], ["Si", 0.9992, 0.3332, 0.0554], ["C", 0.1667, 0.5, 0.0698], ["C", 0.3333, 0.8333, 0.0698], ["C", 0.1667, 1.0, 0.0698], ["C", 0.3333, 0.3333, 0.0698], ["C", 0.5, 0.6667, 0.0698], ["C", 0.5, 0.1667, 0.0698], ["C", 0.6667, 0.5, 0.0698], ["C", 0.8333, 0.8333, 0.0698], ["C", 0.6667, 1.0, 0.0698], ["C", 0.8333, 0.3333, 0.0698], ["C", 0.0, 0.6667, 0.0698], ["C", 0.0, 0.1667, 0.0698], ["Si", 0.1667, 0.5, 0.1119], ["Si", 0.3333, 0.8333, 0.1119], ["Si", 0.1667, 1.0, 0.1119], ["Si", 0.3333, 0.3333, 0.1119], ["Si", 0.5, 0.6667, 0.1119], ["Si", 0.5, 0.1667, 0.1119], ["Si", 0.6667, 0.5, 0.1119], ["Si", 0.8333, 0.8333, 0.1119], ["Si", 0.6667, 1.0, 0.1119], ["Si", 0.8333, 0.3333, 0.1119], ["Si", 0.0, 0.6667, 0.1119], ["Si", 0.0, 0.1667, 0.1119], ["C", 0.1667, 0.6667, 0.1259], ["C", 0.3333, 0.0, 0.1259], ["C", 0.1667, 0.1667, 0.1259], ["C", 0.3333, 0.5, 0.1259], ["C", 0.5, 0.8333, 0.1259], ["C", 0.5, 0.3333, 0.1259], ["C", 0.6667, 0.6667, 0.1259], ["C", 0.8333, 0.0, 0.1259], ["C", 0.6667, 0.1667, 0.1259], ["C", 0.8333, 0.5, 0.1259], ["C", 0.0, 0.8333, 0.1259], ["C", 0.0, 0.3333, 0.1259], ["Si", 0.1667, 0.6667, 0.1679], ["Si", 0.3333, 0.0, 0.1679], ["Si", 0.1667, 0.1667, 0.1679], ["Si", 0.3333, 0.5, 0.1679], ["Si", 0.5, 0.8333, 0.1679], ["Si", 0.5, 0.3333, 0.1679], ["Si", 0.6667, 0.6667, 0.1679], ["Si", 0.8333, 0.0, 0.1679], ["Si", 0.6667, 0.1667, 0.1679], ["Si", 0.8333, 0.5, 0.1679], ["Si", 0.0, 0.8333, 0.1679], ["Si", 0.0, 0.3333, 0.1679], ["C", 1.0, 0.5, 0.1817], ["C", 0.1667, 0.8333, 0.1817], ["C", 0.0, 0.0, 0.1817], ["C", 0.1667, 0.3333, 0.1817], ["C", 0.3333, 0.6667, 0.1817], ["C", 0.3333, 0.1667, 0.1817], ["C", 0.5, 0.5, 0.1817], ["C", 0.6667, 0.8333, 0.1817], ["C", 0.5, 1.0, 0.1817], ["C", 0.6667, 0.3333, 0.1817], ["C", 0.8333, 0.6667, 0.1817], ["C", 0.8333, 0.1667, 0.1817], ["Si", 1.0, 0.5, 0.2238], ["Si", 0.1667, 0.8333, 0.2238], ["Si", 0.0, 0.0, 0.2238], ["Si", 0.1667, 0.3333, 0.2238], ["Si", 0.3333, 0.6667, 0.2238], ["Si", 0.3333, 0.1667, 0.2238], ["Si", 0.5, 0.5, 0.2238], ["Si", 0.6667, 0.8333, 0.2238], ["Si", 0.5, 1.0, 0.2238], ["Si", 0.6667, 0.3333, 0.2238], ["Si", 0.8333, 0.6667, 0.2238], ["Si", 0.8333, 0.1667, 0.2238], ["C", 0.1667, 0.6667, 0.2378], ["C", 0.3333, 0.0, 0.2378], ["C", 0.1667, 0.1667, 0.2378], ["C", 0.3333, 0.5, 0.2378], ["C", 0.5, 0.8333, 0.2378], ["C", 0.5, 0.3333, 0.2378], ["C", 0.6667, 0.6667, 0.2378], ["C", 0.8333, 0.0, 0.2378], ["C", 0.6667, 0.1667, 0.2378], ["C", 0.8333, 0.5, 0.2378], ["C", 0.0, 0.8333, 0.2378], ["C", 0.0, 0.3333, 0.2378], ["H", 0.1667, 0.6667, 0.2616], ["H", 0.3333, 0.0, 0.2616], ["H", 0.1667, 0.1667, 0.2616], ["H", 0.3333, 0.5, 0.2616], ["H", 0.5, 0.8333, 0.2616], ["H", 0.5, 0.3333, 0.2616], ["H", 0.6667, 0.6667, 0.2616], ["H", 0.8333, 0.0, 0.2616], ["H", 0.6667, 0.1667, 0.2616], ["H", 0.8333, 0.5, 0.2616], ["H", 0.0, 0.8333, 0.2616], ["H", 0.0, 0.3333, 0.2616], ["O", 0.3309, 0.6933, 0.9633], ["O", 0.2821, 0.4797, 0.6972], ["O", 0.8417, 0.1538, 0.6473], ["Tb", 0.8172, 0.9198, 0.9297], ["O", 0.903, 0.2491, 0.7905], ["O", 0.3703, 0.4018, 0.9087], ["O", 0.6876, 0.3326, 0.9652], ["Tb", 0.3157, 0.8541, 0.6748], ["O", 0.0983, 0.7582, 0.8018], ["O", 0.7427, 0.4711, 0.9074], ["O", 0.9039, 0.7976, 0.9025], ["O", 0.1799, 0.0022, 0.8366], ["Tb", 0.4968, 0.6913, 0.7934], ["O", 0.7408, 0.0382, 0.8916], ["O", 0.1543, 0.8268, 0.9624], ["O", 0.4479, 0.0856, 0.6983], ["O", 0.8382, 0.6966, 0.6454], ["O", 0.3461, 0.684, 0.6476], ["O", 0.489, 0.4917, 0.6464], ["Tb", 0.659, 0.146, 0.7998], ["O", 0.0049, 0.0069, 0.9624], ["Tb", 0.5825, 0.2511, 0.8645], ["Tb", 0.5441, 0.8213, 0.8661], ["O", 0.4982, 0.9963, 0.6451], ["O", 0.9558, 0.0778, 0.768], ["Tb", 0.3257, 0.9071, 0.8184], ["B", 0.9936, 0.8202, 0.7209], ["O", 0.0881, 0.4997, 0.8339], ["O", 0.6477, 0.1902, 0.9097], ["B", 0.7499, 0.7212, 0.8214], ["Tb", 0.5713, 0.4789, 0.7493], ["O", 0.2421, 0.1304, 0.7772], ["Tb", 0.172, 0.588, 0.8815], ["O", 0.6332, 0.7073, 0.8379], ["Tb", 0.5058, 0.659, 0.679], ["O", 0.8249, 0.6913, 0.9649], ["Tb", 0.6621, 0.1215, 0.6805], ["O", 0.2498, 0.6046, 0.7909], ["Tb", 0.3385, 0.885, 0.9322], ["O", 0.9249, 0.5332, 0.7657], ["O", 0.6274, 0.5153, 0.7], ["Tb", 0.7372, 0.9329, 0.7397], ["Tb", 0.1491, 0.706, 0.7539], ["O", 0.5, 0.012, 0.9634], ["Tb", 0.4412, 0.1142, 0.7469], ["O", 0.6417, 0.9041, 0.6956], ["Tb", 0.0332, 0.341, 0.6784], ["O", 0.0987, 0.4757, 0.7268], ["O", 0.3047, 0.1678, 0.6419], ["Tb", 0.1391, 0.1474, 0.7325], ["O", 0.7857, 0.7921, 0.7951], ["O", 0.8342, 0.1405, 0.9627], ["O", 0.7641, 0.3161, 0.8369], ["B", 0.2333, 0.5549, 0.7135], ["O", 0.1615, 0.2923, 0.6435], ["O", 0.5114, 0.0082, 0.8767], ["O", 0.9895, 0.5078, 0.9628], ["Tb", 0.4479, 0.3021, 0.6802], ["Tb", 0.9137, 0.5285, 0.8123], ["B", 0.3618, 0.3774, 0.8786], ["O", 0.572, 0.7004, 0.7489], ["O", 0.8903, 0.8557, 0.7132], ["Tb", 0.8567, 0.3133, 0.9362], ["O", 0.3566, 0.9128, 0.7718], ["O", 0.6506, 0.3264, 0.6487], ["O", 0.3195, 0.0982, 0.9081], ["O", 0.3017, 0.7043, 0.7136], ["Tb", 0.9554, 0.6641, 0.9345], ["O", 0.9234, 0.141, 0.7078], ["Tb", 0.7165, 0.6214, 0.8796], ["O", 0.0236, 0.1449, 0.8182], ["Tb", 0.8545, 0.9486, 0.6717], ["O", 0.3401, 0.1753, 0.9651], ["O", 0.8263, 0.6607, 0.8342], ["O", 0.0415, 0.0301, 0.6416], ["Tb", 0.1799, 0.1909, 0.9369], ["B", 0.1713, 0.1598, 0.6535], ["Tb", 0.8327, 0.5418, 0.6771], ["O", 0.4841, 0.3905, 0.8641], ["O", 0.6275, 0.7351, 0.9026], ["B", 0.2173, 0.5918, 0.8201], ["O", 0.8218, 0.3408, 0.6973], ["B", 0.9616, 0.1611, 0.7925], ["O", 0.5629, 0.924, 0.8175], ["Tb", 0.1237, 0.9542, 0.8827], ["O", 0.16, 0.8326, 0.6448], ["O", 0.6356, 0.3117, 0.7656], ["Tb", 0.5249, 0.3082, 0.9349], ["Tb", 0.0416, 0.9357, 0.7951], ["O", 0.6653, 0.0902, 0.7497], ["O", 0.4558, 0.4667, 0.793], ["O", 0.3759, 0.7232, 0.9027], ["Tb", 0.4569, 0.6228, 0.9376], ["O", 0.9944, 0.4905, 0.6478], ["O", 0.3247, 0.6895, 0.8402], ["Tb", 0.8583, 0.327, 0.7441], ["O", 0.0268, 0.0916, 0.8981], ["O", 0.0092, 0.7105, 0.7093], ["B", 0.6348, 0.0752, 0.8942], ["O", 0.2419, 0.3415, 0.8614], ["O", 0.4684, 0.1535, 0.8223], ["Tb", 0.3259, 0.2601, 0.817], ["O", 0.3875, 0.2859, 0.7292], ["O", 0.094, 0.9062, 0.7427], ["O", 0.6434, 0.8125, 0.9633], ["O", 0.1361, 0.7571, 0.8975], ["O", 0.1796, 0.1604, 0.6847], ["O", 0.0068, 0.377, 0.8972], ["Tb", 0.9923, 0.2192, 0.8654], ["O", 0.1714, 0.3529, 0.9627], ["O", 0.5083, 0.4794, 0.9639], ["O", 0.6616, 0.8184, 0.6441]]}, "definitions": "The barrier for holes is the channel's valence edge less the insulator's, and that for electrons is the insulator's conduction edge less the channel's. By our own rule, the glass's valence edge passes over one filled level for every 20 anions, which in oxides usually puts it 0.2 to 0.7 eV under the highest, and with nitrogen can put it further. Its conduction edge passes over up to as many empty levels that are spread over fewer than ten atoms.", "run_times": ["r²SCAN and HSE06 on the channel's crystal in our DFT code (8 atoms): 8 s on 16 vCPUs (Intel Xeon).", "melt, quench and vibrations of the glass with PET-MAD, 6 runs (100 atoms): 1,141 to 2,041 s each on 4 vCPUs (AMD EPYC, Intel Xeon).", "r²SCAN relaxation of the glass in our DFT code, 6 runs (100 atoms): 145 to 652 s each on 16 vCPUs (AMD EPYC).", "levels of the glass in our DFT code, once with HSE06 and twice with dielectric-dependent PBE0, 6 runs (100 atoms): 186 to 471 s each on 16 vCPUs (AMD EPYC, Intel Xeon).", "melt and quench of the insulator on the channel with PET-MAD, 10 runs (280 atoms): 829 to 5,136 s each on 16 vCPUs (AMD EPYC, Intel Xeon).", "r²SCAN relaxation of the stack in our DFT code, 10 runs (376 atoms): 219 to 445 s each on 16 vCPUs (AMD EPYC)."]}